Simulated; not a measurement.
{"formula": "C10H16N6O6", "space_group": "P2_1/c", "property": "spin–orbit splittings at the band edges", "method": {"name": "r²SCAN with spin–orbit coupling", "program": "dft", "known_error": "In our tests on 11 semiconductors with no atom heavier than tellurium, r²SCAN's split-off energies were typically 5% under the measured ones (in Carrier and Wei, arXiv:cond-mat/0403409), while its gaps are usually too narrow, and its spin splittings have had only one test against measurement (Sakano et al., arXiv:1205.3005)."}, "notes": ["The bands, and so the gap, were made self-consistent with spin–orbit coupling, with no atom moved.", "The crystal has an inversion, which with time reversal keeps every level twofold, so no band's spins are split.", "Coordinates of k are in the reciprocal axes of the conventional cell.", "The remaining notes are on the crystal's structure and ground state.", "In a crystal of molecules, the gap in r²SCAN+rVV10 was typically 35 to 45% narrower than by G₀W₀ in our tests."], "values": {"r²SCAN_gap_without_the_coupling_eV": 4.04, "r²SCAN_gap_with_the_coupling_eV": 4.04, "valence_top_at": "near k = (0.5, 0.29, 0)", "conduction_bottom_at": "near k = (0.17, 0, 0.25)", "valence_spin_splitting_meV": 0, "valence_spin_splitting_coefficient_α_eV_Å": 0, "conduction_spin_splitting_meV": 0, "conduction_spin_splitting_coefficient_α_eV_Å": 0}, "structure": {"cell": {"a": 7.36, "b": 10.013, "c": 9.85, "beta": 115.36}, "sites": [["C", "4e", 0.0334, 0.0778, 0.1872], ["C", "4e", 0.0798, 0.0462, 0.0546], ["C", "4e", 0.249, 0.215, 0.772], ["C", "4e", 0.3097, 0.1236, 0.4385], ["C", "4e", 0.4073, 0.1774, 0.9015], ["H", "4e", 0.0253, -0.0132, 0.2451], ["H", "4e", 0.0826, 0.1391, -0.0027], ["H", "4e", 0.1082, 0.6321, 0.3501], ["H", "4e", 0.1718, 0.1653, 0.6658], ["H", "4e", 0.2279, -0.0006, 0.096], ["H", "4e", 0.2956, 0.0314, 0.4904], ["H", "4e", 0.4965, 0.088, 0.9278], ["H", "4e", 0.4445, 0.7215, 0.8874], ["O", "4e", 0.1464, 0.648, 0.0178], ["O", "4e", 0.2488, 0.7283, 0.7179], ["O", "4e", 0.3894, 0.5791, 0.2252], ["N", "4e", 0.1907, 0.1607, 0.2981], ["N", "4e", 0.2616, 0.6653, 0.153], ["N", "4e", 0.4418, 0.2211, 0.5028]], "relaxed_in": "r²SCAN+rVV10", "starting_structure": "a measured one from the Crystallography Open Database"}, "ground_state": {"method": "r²SCAN+rVV10", "program": "dft", "energy_above_hull_meV_per_atom": 380, "magnetic_order": "none"}, "notes_on_the_results": {"notes": ["Without the coupling, neither edge is a threefold level that lies clear of the other bands, so no split-off energy is given.", "The remaining notes are on the crystal's structure and ground state.", "Its volume ends 8% smaller than in the measured structure from which it began. The calculation leaves out thermal and zero-point expansion."]}, "run_times": {"this_property": ["r²SCAN single point, 2 runs (76 atoms): 7 s (20 k-points) and 11 s (72 k-points) on 16 vCPUs (AMD EPYC).", "r²SCAN single point with band energies, 2 runs (76 atoms, 20 k-points): 27 s (bands at 31 k-points) and 43 s (bands at 70 k-points) on 16 vCPUs (Intel Xeon).", "r²SCAN+SOC single point with band energies (76 atoms, 20 k-points, with a search for the band edges over many further k-points): 46 s on 16 vCPUs (Intel Xeon).", "Together these used 36 vCPU-minutes."]}}